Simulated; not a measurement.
{"formula": "Al4GeO8", "space_group": "C2/m", "property": "point defect", "of": {"defect": "interstitial Ge"}, "method": {"name": "DD-RSH-CAM supercell at one k-point, with the atoms held where r²SCAN left them after a search in PBEsol, and corrected for its size", "program": "VASP 6.6.1, with our DFT code for the band gap and the permittivities, and pydefect 0.10.1 for the correction"}, "notes": ["Charges from +4 to 0 were calculated, in a supercell of 104 atoms whose images lie 10.8 Å apart. There, at one mean-value k-point, away from Γ, VASP relaxed 19 defect structures with PBEsol, and then, with r²SCAN, the best at each charge that the defect held. A relaxation stops, often at its first step in the second functional, once it is predicted to gain under 4 meV more in the first or 8 meV in the second, and that gain is counted. One that runs out of steps may have up to 50 meV left. The size correction (after Kumagai and Oba) uses a static permittivity of 7.5 to 9.0 by axis.", "Only its likeliest places were calculated, so a lower one may have been missed. Only the nearest neighbours are listed, so longer bonds may be left out.", "In our tests on nine oxides of Zn, Cd or main-group metals, DD-RSH-CAM's gap was always wider than the measured one, by 0.7 eV on average. So this gap may be too wide, and levels may lie nearer one edge or both than is given.", "The remaining notes are on the crystal's structure and ground state.", "The gap in r²SCAN is typically 20 to 30% too narrow, by our tests."], "caution": "Some of these results are doubtful; see the notes after them.", "structure": {"cell": {"a": 11.731, "b": 2.911, "c": 9.144, "beta": 124.61}, "sites": [["Al", "4i", 0.2396, 0, 0.6357], ["Al", "4i", 0.4622, 0, 0.2856], ["Ge", "2a", 0, 0, 0], ["O", "4i", 0.1072, 0, 0.69], ["O", "4i", 0.1651, 0, 0.2205], ["O", "4i", 0.3557, 0, 0.5403], ["O", "4i", 0.4386, 0, 0.0773]], "relaxed_in": "r²SCAN", "starting_structure": "a calculated one, made by putting other elements into a structure from the Materials Project or the Crystallography Open Database and relaxing it with the learned potential PET-OMat"}, "values": {"host_band_gap_eV": 8.14, "stable_charges": [4, 2, 0], "further_charges_may_be_stable": true, "transition_levels": [{"charges": "+4/+2", "above_valence_band_eV": 2.9, "below_conduction_band_eV": 5.24}, {"charges": "+2/0", "above_valence_band_eV": 5.27, "below_conduction_band_eV": 2.87}]}, "ground_state": {"method": "r²SCAN", "program": "our DFT code", "energy_above_hull_meV_per_atom": 16, "magnetic_order": "none"}, "notes_on_the_results": {"notes": ["VASP then ran DD-RSH-CAM on five of the defect's structures and on the perfect cell, with the atoms held. Those are the states that were stable in r²SCAN or might become so, and the hybrid hasn't tested any other charge. The valence-band top is the perfect cell's highest level, moved by r²SCAN's step from its k-point to the true top, and the gap of 8.1 eV is DD-RSH-CAM's by our DFT code. DD-RSH-CAM's share of exact exchange falls from 100% at short range to 33% at long range, which is the inverse of the crystal's electronic permittivity, and is half way between at 0.3 Å.", "As the Fermi level rises through the gap, the defect's charge goes from +4 to +2, then 0. (+4/+2) lies 2.90 eV above the valence-band top and 5.24 eV below the conduction-band bottom. It takes more than one electron at once (negative U), and there the charge +3 lies 0.59 eV higher. (+2/0) lies 5.27 eV above the valence-band top and 2.87 eV below the conduction-band bottom. It takes more than one electron at once (negative U), and there the charge +1 lies 0.51 eV higher. No negative state was found to be stable in the gap.", "Counting from the valence-band top, the study from r²SCAN's energies, in HSE06's gap of 5.9 eV, has (+4/+2) at 1.53 eV; (+2/0) at 3.94 eV. That puts (+4/+2) 4.42 eV and (+2/0) 2.00 eV below HSE06's conduction-band bottom.", "At a charge of +2, it has 4 O at 2.07 to 2.49 Å. At a charge of 0, it has 3 O at 1.95 to 2.16 Å and 1 Ge at 2.37 Å. At a charge of +4, it has 6 O at 1.80 to 2.17 Å, and 2 Al atoms have moved 1.8 Å away from it.", "At a charge of 0, DD-RSH-CAM leaves a force of 1.2 eV/Å, net of any in the perfect cell, on an atom, so that state might gain up to some tenths of an eV by relaxing.", "No run was made at a negative charge, since the search stops where PBEsol shows no level of the defect's own for more electrons, so such a state isn't ruled out."], "on_the_method": {"known_error": "This sort of defect wasn't checked systematically, but donors' levels deeper than 0.1 eV were 0.4 eV from measured ones on average, and anion vacancies' 0.2 eV."}}, "run_times": {"this_property": ["Our DFT code, r²SCAN DFPT permittivity and Born charges with their ground state (13 atoms, 80 k-points, further k-points of its own for the field's response): 10 s on 16 vCPUs (AMD EPYC).", "Our DFT code, RPA@r²SCAN dielectric matrix at one q-point with its ground state (13 atoms, 5 k-points, 1,153 empty bands, 150 eV screening cutoff): 9 s on 16 vCPUs (AMD EPYC).", "Our DFT code, DD-RSH-CAM single point (13 atoms, 48 k-points): 17 s on 16 vCPUs (Intel Xeon Platinum 8488C).", "Our DFT code, DD-RSH-CAM's screened stand-in single point with band energies (13 atoms, 48 k-points, bands at 1 k-point): 33 s on 16 vCPUs (Intel Xeon).", "Our DFT code, r²SCAN single point (13 atoms, 80 k-points): 5 s on 4 vCPUs (Intel Xeon).", "Our DFT code, HSE06 single point with band energies (13 atoms, 48 k-points, bands at 1 k-point): 23 s on 16 vCPUs (Intel Xeon).", "Our DFT code, r²SCAN single point with band energies (13 atoms, 144 k-points, bands at 4 k-points): 9 s on 4 vCPUs (Intel Xeon Platinum 8488C).", "Our DFT code, r²SCAN DFPT Γ-point phonons, permittivity and Born charges with their ground state (13 atoms, 80 k-points, further k-points of its own for the field's response): 13 s on 16 vCPUs (AMD EPYC).", "pydefect, finite-size charge corrections, 22 runs: 1 to 4 s each on 4 vCPUs, summing to 47 s.", "Its runs, timed or not, include those on the perfect crystal, and the semilocal search for the defect's structures."]}}